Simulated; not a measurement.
{"formula": "BaSrTi2O6", "space_group": "P4/mmm", "property": "surface energy and band edges", "of": {"face": "(1 0 0)", "terminations": ["BaSrO2, with Ti2O4 at 1.98 Å beneath it as cut", "Ti2O4, with BaSrO2 at 1.98 Å beneath it as cut"]}, "method": {"name": "r²SCAN on a slab, with HSE06 for the band edges that are marked so", "program": "dft", "known_error": "In our tests on ten faces, ionisation energies were on average 0.4 eV off in HSE06 and 0.8 in r²SCAN, and up to 1.1 and 1.7 too low (MgO), and seven faces' affinities 0.3 and 0.4 eV off on average, and up to 0.9 and 1.2; the surface energy is untested."}, "notes": ["The band edges are the crystal's own, and leave out the face's states in the gap, which either side may hold.", "The cut breaks 12.8 Ba–O (2.79 to 2.84 Å), 12.8 Sr–O (2.75 to 2.79 Å) and 6.4 Ti–O (1.98 Å) bonds per nm², for the two new faces together.", "The slab's two sides differ, so its energy and stress are their means, and any pair of numbers is in the order of the terminations.", "The slab is bare and stoichiometric. A learned potential (PET-OMat) chose its cut and starting positions, from which r²SCAN relaxed it, with its middle held. A reconstruction may have been missed.", "The remaining notes are on the crystal's structure and ground state.", "The gap in r²SCAN is typically 20 to 30% too narrow, by our tests."], "values": {"mean_surface_energy_J_per_m2": 1.18, "ionisation_energy_eV": [3.34, 6.85], "electron_affinity_eV": [1.13, 4.64], "ionisation_energy_hse06_eV": [4.01, 7.49], "electron_affinity_hse06_eV": [0.74, 4.22], "filled_surface_states_above_valence_top_eV": 1.17, "mean_tensile_surface_stress_averaged_over_directions_N_per_m": 2.2, "outer_atoms_move_out_from_slab_middle_A": [{"Ba": -0.04, "Sr": -0.26, "O": -0.02}, {"Ti": -0.12, "O": -0.02}]}, "structure": {"cell": {"a": 3.951, "c": 7.899}, "sites": [["Ba", "1a", 0, 0, 0], ["Sr", "1b", 0, 0, 0.5], ["Ti", "2h", 0.5, 0.5, 0.2551], ["O", "1c", 0.5, 0.5, 0], ["O", "1d", 0.5, 0.5, 0.5], ["O", "4i", 0, 0.5, 0.2583]], "relaxed_in": "r²SCAN", "starting_structure": "a calculated one from the Alexandria database", "slab": {"atoms": 50, "thickness_A": 19.8, "surface_cell": {"a": 3.95, "b": 7.9, "gamma": 90.0}}}, "ground_state": {"method": "r²SCAN", "program": "dft", "energy_above_hull_meV_per_atom": 5, "magnetic_order": "none"}, "run_times": {"this_property": ["The learned potential PET-OMat, first guess at the structure, which DFT may not use (10 atoms): 8 s on 4 vCPUs (Intel Xeon).", "The learned potential PET-OMat, screening and relaxations of candidate slabs, 3 runs (at most 128 atoms): from 51 s (1 face) to 7.4 min (12 faces) on 16 vCPUs, summing to 9.8 min.", "r²SCAN single point, 10 runs: from 4 s (10 atoms, 126 k-points) to 40 s (30 atoms, 36 k-points, cell with vacuum) on 4 vCPUs, summing to 3.0 min.", "r²SCAN single point, 7 runs (cell with vacuum): from 21 s (50 atoms, 18 k-points) to 72 s (100 atoms, 9 k-points) on 16 vCPUs (AMD EPYC), summing to 4.5 min.", "r²SCAN single point (60 atoms, 9 k-points, cell with vacuum): 4 s on one H100 GPU.", "r²SCAN relaxation in a fixed cell, 2 runs (cell with vacuum): 4 s (20 atoms, 25 k-points, 5 steps) and 6 s (60 atoms, 6 k-points, 9 steps) on one H100 GPU.", "r²SCAN relaxation in a fixed cell, 6 runs (cell with vacuum): from 17 s (30 atoms, 15 k-points, 6 steps) to 3.0 min (100 atoms, 6 k-points, 11 steps) on 16 vCPUs (AMD EPYC), summing to 8.1 min.", "r²SCAN single point with band energies, 4 runs (cell with vacuum): from 20 s (30 atoms, 36 k-points, bands at 23 k-points) to 2.1 min (100 atoms, 9 k-points, bands at 16 k-points) on 16 vCPUs (AMD EPYC), summing to 5.4 min.", "r²SCAN single point with band energies (10 atoms, 64 k-points, bands at 1 k-point): 9 s on 4 vCPUs (AMD EPYC).", "HSE06 single point (10 atoms, 64 k-points): 9 s on 16 vCPUs (AMD EPYC).", "HSE06 single point, 4 runs (cell with vacuum): from 57 s (20 atoms, 16 k-points) to 70 min (60 atoms, 4 k-points) on 16 vCPUs, summing to 2.4 h.", "Together these used 46 vCPU-hours and 13 s of an H100.", "These runs were for 4 cuts of its faces together."]}}